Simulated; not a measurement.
{"step": "Zr(CH3CH(CH2)CH3)Br3* → Zr(CH3C(CH2)CH3)Br3* + H*", "abbreviations": {"CH3CH(CH2)CH3": "isobutyl, C4H9"}, "face": "D0₂₃-ZrAl₃(110)", "about": "Part of a network of reactions for the thermal atomic layer deposition of ZrAl3 on itself. The slab was cut from the crystal at rev-vdW-DF2's lattice (a = 4.007, c = 17.296 Å), and is 8.6 Å thick, with its lowest 57% of atoms held and Al outermost. In rev-vdW-DF2 it had the lowest surface energy of 26 endings of 5 low-index faces that aren't polar, each in its smallest cell, at chemical potentials midway between those of the film's equilibria with its two neighbouring solids. In rev-vdW-DF2's tests of this slab with Cl, CO and an adatom, a finer k-mesh than the energies' moved an energy of adsorption by up to 0.03 eV (1.9%), a wider cell (where the site was the same) by 0.01 eV (0.7%), and more held layers by 0.05 eV (3.6%), where the percentages are of those energies' mean size. The film is taken to be this form of the crystal, though it may grow in another, or be amorphous.", "method": "Plane-wave PAW DFT in our DFT code. rev-vdW-DF2 made the structures and vibrations, from starts that learned potentials proposed, and r²SCAN+rVV10, optB88-vdW and RPBE are single points on those structures. optB88-vdW is close kin to rev-vdW-DF2, so their agreement shows little, and RPBE has no dispersion, so it binds large fragments too weakly. A star marks what is adsorbed. Each fragment is alone in its cell on a clean face, where a film that grows is crowded and rough. Energies are electronic, with no zero-point energy unless they say so. The slab is Al66Zr18, with its lowest 48 atoms held, in a cell of 1.47 nm² by 27.5 Å, with a dipole correction. Its k-mesh is 2×2 shifted for structures and 3×3 shifted for energies, which are extrapolated from a Gaussian smearing of 0.2 eV. Each energy had a search for lower electronic states. rev-vdW-DF2's also tested for a magnet, and the other methods have spin only where it found one. Wavenumbers are with the slab held still, so by the reduced mass the stretch of a bond to one of its atoms is too low, by up to about half where that atom is much the lighter. Reactants and products are each at their lowest found, and apart, from runs that aren't among those timed here. Atoms count as bonded within 1.22 times the sum of their covalent radii plus 0.1 Å, and hollows of different stacking aren't told apart.", "search": "The learned potential PET-MAD began 18 scans and 40 guesses with the bonds half made, and refined the lowest, which it also tried at 24 other places. Another learned potential climbed from 32 copies of the lowest tops. DFT tried 2 of the lowest paths, and a lower one may exist. Moves between sites and conformers are taken to be faster than the step. One calculator jumped between all these structures, which is the likely cause of any warning on its trajectory's energy.", "known_errors": ["Against 15 barriers of small molecules on Ru, Rh, Ir and NiAl, derived from measurements (three are those of functionals that match molecular beams, one of them RPBE), the mean absolute error was 0.41 eV (46% of the mean size) in rev-vdW-DF2, 0.50 (55%) in r²SCAN+rVV10, 0.35 (39%) in optB88-vdW and 0.16 (18%) in RPBE. On average rev-vdW-DF2 put the 7 from the gas 0.56 eV (77%) too low, the 5 splittings on the surface 0.29 eV (31%) too low and the 3 recombinations 0.28 eV (22%) too high. In rev-vdW-DF2, 29 differences between them of over 0.2 eV (0.87 on average) were 58% off, and 86% had the right sign. So rev-vdW-DF2 missed our pass mark (0.2 eV and 25%, with differences under 50% off and 85% right in sign). RPBE met it. Trends between faces are barely tested. No measured case had a halogen, a precursor or a large ligand, or was on Mo or a silicide.", "In all 26 whole reactions that were checked against tabulated enthalpies (of metal halides, carbonyls and RuO₄), all four methods put the way from the gaseous precursor to the film too far uphill, by a mean 1.6 to 1.9 eV a molecule (47% to 57% of the mean size). Their spread doesn't show this error, and how it's shared among the steps is unknown.", "A random 162 steps were searched again on PET-MAD alone, about three times as hard and from another seed. In rev-vdW-DF2 its top was over 0.1 eV lower (about 14% of a typical barrier) in 24, and that much higher in 11. Only 10 of the lower ones were converged saddles that lead to the products, and those were at most 0.5 eV lower.", "As a test of the program alone, VASP made r²SCAN+rVV10 single points on the same structures for 1099 steps of smaller fragments without spin. Its barriers differed from our DFT code's by a mean 0.004 eV (0.6% of their mean size), and by at most 0.03."], "outcome": "The top is a saddle that was converged on DFT's forces, with a negative curvature along its mode. DFT relaxations from its two sides gave the structures before and after it. Those could stop at 0.05 eV/Å, so either may be a shelf and no true minimum.", "top_above_the_reactants_eV": {"rev-vdW-DF2": 0.53, "r²SCAN+rVV10": 0.53, "optB88-vdW": 0.53, "RPBE": 0.53, "range": "0.00 eV, 0% of their mean size (0.00 eV without RPBE)"}, "reaction_energy_eV": {"rev-vdW-DF2": 0.03, "r²SCAN+rVV10": 0.05, "optB88-vdW": 0.02, "RPBE": 0.19, "range": "0.17 eV, of values near zero (0.03 eV without RPBE)", "signs": "too near zero to tell"}, "rates": {"about": "By transition-state theory, at kT/h over the highest in free energy of the top and the two sides, with no tunnelling, diffusion or count of equivalent paths. Where two fragments meet, a constant is per site, and is to be multiplied by both coverages. The adsorbate's atoms vibrate harmonically on a rigid slab, with imaginary modes and those under 50 cm⁻¹ raised to that, which understates the entropy of what is loosely bound.", "°C": [200, 300, 400], "forward": {"rev-vdW-DF2_zero_point_change_to_the_top_eV": -0.13, "rev-vdW-DF2_prefactor_over_the_top_at_300_°C_per_s": "4.7e+12", "log10_rate_constant_per_s": {"rev-vdW-DF2": [8.3, 9.1, 9.7], "r²SCAN+rVV10": [8.4, 9.2, 9.8], "optB88-vdW": [8.3, 9.1, 9.7], "RPBE": [8.3, 9.1, 9.7], "range": [0.1, 0.1, 0.1], "range_without_RPBE": [0.1, 0.1, 0.1]}}, "backward": {"rev-vdW-DF2_zero_point_change_to_the_top_eV": 0.04, "rev-vdW-DF2_prefactor_over_the_top_at_300_°C_per_s": "1.9e+13", "log10_rate_constant_per_s": {"rev-vdW-DF2": [7.4, 8.5, 9.2], "r²SCAN+rVV10": [7.7, 8.7, 9.4], "optB88-vdW": [7.4, 8.4, 9.2], "RPBE": [9.1, 9.9, 10.4], "range": [1.7, 1.5, 1.2], "range_without_RPBE": [0.3, 0.3, 0.2]}}}, "in_rev-vdW-DF2": {"apart": {"Zr(CH3CH(CH2)CH3)Br3*": "Zr to 4 Al and 1 Zr; Br to 1 Al (×3); C to 1 Al", "Zr(CH3C(CH2)CH3)Br3*": "Zr to 4 Al and 1 Zr; Br to 1 Al (×3); C to 1 Al (×2)", "H*": "H to 2 Al"}, "along_the_path": {"before": {"eV_against_the_top_on_the_structures_mesh": -0.05, "parting_C8–H9_Å": 1.24, "bonded": "Zr to 4 Al and 1 Zr; Br to 1 Al (×3)"}, "top": {"eV_against_the_top_on_the_structures_mesh": 0.0, "parting_C8–H9_Å": 1.5, "bonded": "Zr to 4 Al and 1 Zr; Br to 1 Al (×3); H to 1 Al"}, "after": {"eV_against_the_top_on_the_structures_mesh": -0.27, "parting_C8–H9_Å": 2.47, "bonded": "Zr to 4 Al and 1 Zr; Br to 1 Al (×3); H to 1 Al"}}, "at_the_top": {"bonds_to_the_slab_Å": {"Zr1–Al(s)": [3.0, 3.2, 3.21, 3.29], "Zr1–Zr(s)": [3.16], "Br2–Al(s)": [2.55], "Br3–Al(s)": [2.55], "Br4–Al(s)": [2.5], "H9–Al(s)": [2.0]}, "own_bonds_Å": {"Zr1–Br2": 2.77, "Zr1–Br3": 2.7, "Zr1–Br4": 2.8, "Zr1–C5": 2.41, "Zr1–C8": 2.73, "C5–C8": 1.43, "Zr1–H9": 2.02, "C8–C10": 1.52, "C8–C14": 1.52}, "bader_charge_e": -1.18, "bader_charges_e": {"Zr1": 1.58, "Br2": -0.72, "Br3": -0.71, "Br4": -0.73, "C5": -0.27, "C8": -0.04, "C10": 0.02, "C14": 0.02}, "work_function_eV": {"clean": 4.21, "with_it": 4.02}, "d_band_centre_of_the_bonded_atoms_when_clean_eV": 1.24, "largest_move_of_a_slab_atom_Å": 0.13, "wavenumbers_cm-1": "564i 29 36 47 73 79 87 92 100 105 111 124 138 150 174 180 205 211 223 246 385 390 405 554 679 804 820 866 924 950 1010 1017 1096 1238 1307 1345 1361 1418 1420 1423 1427 1446 1474 2917 2929 2976 2984 3030 3033 3042 3116", "structure_Å": "Zr1 0.00 0.00 1.70; Br2 -2.61 0.06 2.60; Br3 -0.14 -2.63 2.30; Br4 -0.14 2.72 2.34; C5 1.01 0.07 3.88; H6 0.61 -0.80 4.41; H7 0.76 1.04 4.33; C8 2.26 -0.07 3.22; H9 2.00 -0.23 1.74; C10 3.16 1.15 3.13; H11 3.96 1.01 2.39; H12 2.61 2.07 2.89; H13 3.65 1.29 4.11; C14 3.04 -1.36 3.36; H15 2.39 -2.24 3.41; H16 3.76 -1.50 2.54; H17 3.61 -1.30 4.31; Zr(s) -0.37 0.08 -1.44; Al(s) -0.93 2.53 -0.02; Al(s) -2.83 0.54 0.10; Al(s) 2.26 -0.45 -0.23; Al(s) 0.19 -2.57 -0.23"}}, "run_times": ["a search for a fragment's poses with the learned potential PET-MAD (101 atoms): 1,539 s on 16 vCPUs (Intel Xeon).", "a search for a step's saddles with the learned potential PET-MAD (101 atoms): 942 s on 16 vCPUs (AMD EPYC).", "rev-vdW-DF2 search for a saddle and its ends in our DFT code, with the learned potential PET-MAD choosing the steps (101 atoms): 840 s on 16 vCPUs (Intel Xeon).", "rev-vdW-DF2 relaxation of a slab in our DFT code (84 atoms): 34 s on 16 vCPUs (Intel Xeon).", "rev-vdW-DF2 single point on a slab in our DFT code, with a search for lower electronic states, 3 runs (84 to 101 atoms): 20 to 459 s each on 16 vCPUs (AMD EPYC, Intel Xeon).", "r²SCAN+rVV10 single point on a slab in our DFT code, with a search for lower electronic states, 2 runs (84 to 101 atoms): 112 to 177 s each on 16 vCPUs (AMD EPYC).", "optB88-vdW single point on a slab in our DFT code, with a search for lower electronic states, 2 runs (84 to 101 atoms): 63 to 71 s each on 16 vCPUs (AMD EPYC, Intel Xeon).", "RPBE single point on a slab in our DFT code, with a search for lower electronic states, 2 runs (84 to 101 atoms): 30 to 88 s each on 16 vCPUs (AMD EPYC, Intel Xeon).", "searches for saddles and their ends with a learned potential, and not DFT (101 atoms): 32 s on one shared H100.", "rev-vdW-DF2 force constants of an adsorbate by finite differences in our DFT code, 3 runs (101 atoms): 457 to 736 s each on 16 vCPUs (AMD EPYC, Intel Xeon)."]}